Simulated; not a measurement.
{"material": "amorphous In₈₅Si₈Mg₇ oxide", "family": "amorphous oxide semiconductors", "design": {"base": "In", "second": "Mg", "second_percent": 7, "third": "Si", "third_percent": 8, "fourth": null, "fourth_percent": 0}, "nominal_atomic_percent": {"In": 33.93, "Mg": 2.79, "O": 60.08, "Si": 3.19}, "method": "One cell of this glass, which learned potentials quenched from the melt and DFT then relaxed. One cell's values scatter about the glass's. Springs kept the hot anions from pairing. So fast a quench leaves more disorder than a real glass has, and the composition may really crystallise or unmix. VASP then calculated the cells in r²SCAN+rVV10 at one k-point, without spin. A cell counts as relaxed if no force is over 0.15 eV/Å. A learned potential proposes how the ions follow a strain or a field, and directions in which it slides are pinned. That can leave one cell's modulus a fifth too high. The moduli are Voigt's averages, an upper bound. Neighbours are counted within 1.32 times the cation's usual distance to its three nearest anions, and their means are over the cations. The mean bond length averages each kind of bond's median. The formation energy is from the elements' crystals and molecules, whose runs had their own cutoff and k-meshes, with no correction. The electrons' responses are plain r²SCAN's. ε∞ is from our DFT code, by perturbation theory on a 3×3×3 mesh, with the cells as VASP had relaxed them. The ions' part of κ is VASP's, with Born charges from a finite field at one k-point. The spectrum is VASP's, of independent electrons on a 3×3×3 mesh, with the empty bands raised by HSE06's shift. Tauc's line is fitted where α is 30,000 to 200,000 per cm, and no gap is given where it ends well below the cells' lowest transitions. The index is at 633 nm, from our DFT code's ε∞, with that spectrum's dispersion.", "check_against_measurements": {"summary": "Against measurements on dense films and bulk glasses of oxides and oxynitrides, this method's mean error, and its root-mean-square error in a change, were: density 1% low and 5% (45 cases); Young's modulus 18% low and 21% (29 cases); index 1% high and 3% (34 cases); dielectric constant κ 3% low and 37% (76 cases); Tauc gap 13% low and 23% (31 cases, and 1 with no value). Over amorphous materials of all sorts, they were 1% high and 2% for 50 bond lengths, and 1% high and 13% for 53 coordination numbers. No formation energy or thermal conductivity was compared. Those cases had ε∞ from VASP's finite field at one k-point, so the index and κ with our DFT code's ε∞ haven't been compared with measurements.", "properties": {"density": {"bar": "met", "least_change_taken_as_resolved": "12%"}, "Young's modulus": {"bar": "missed, with an error in a change of 21% (23% among films), against a bar of 11% and 64% for predicting no change", "least_change_taken_as_resolved": "26%"}, "refractive index": {"bar": "missed, with an error in a change of 4.1% among films, against a bar of 3.5% and 19% for predicting no change", "least_change_taken_as_resolved": "7%"}, "dielectric constant κ": {"bar": "missed, with an error in a change of 37% (45% among films), against a bar of 15% and 90% for predicting no change", "least_change_taken_as_resolved": "57%"}, "mean bond length": {"bar": "missed, with an error in a change of 2.7% among films, against a bar of 2% and 22% for predicting no change", "least_change_taken_as_resolved": "4%"}, "mean coordination number": {"bar": "missed, with an error in a change of 13% (15% among films), against a bar of 10% and 69% for predicting no change", "least_change_taken_as_resolved": "17%"}}}, "atoms_in_the_cell": {"In": 34, "Mg": 3, "O": 60, "Si": 3}, "density_g_per_cm3": 6.301, "youngs_modulus_gpa": 108.023, "mean_coordination": 5.35, "mean_bond_length_angstrom": 2.123, "formation_energy_ev_per_atom": -1.942, "static_dielectric_constant": 15.928, "refractive_index": 2.115, "bulk_modulus_gpa": 116.055, "shear_modulus_gpa": 40.161, "electronic_dielectric_constant": 4.216, "hse06_gap_between_levels_at_gamma_ev": 2.268, "failures": [], "structure_from_the_learned_potential": {"cubic_cell_side_angstrom": 10.996, "positions_angstrom": {"In": [[5.998, 2.719, 5.832], [8.673, 10.615, 10.305], [10.218, 7.035, 10.132], [10.931, 8.079, 3.891], [8.6, 10.438, 2.425], [5.183, 5.418, 0.239], [2.162, 6.23, 1.38], [3.24, 0.959, 5.992], [6.25, 8.049, 9.095], [1.009, 3.99, 9.282], [7.535, 5.594, 7.718], [7.409, 3.002, 2.555], [6.434, 10.95, 7.562], [5.622, 8.914, 1.088], [2.138, 5.834, 4.538], [5.474, 0.474, 3.528], [7.648, 8.543, 5.129], [0.653, 0.887, 7.844], [3.599, 10.238, 9.21], [0.849, 0.692, 3.704], [8.959, 2.354, 8.291], [0.63, 9.56, 0.609], [2.569, 6.76, 9.018], [0.218, 4.011, 2.418], [2.294, 1.586, 0.369], [9.468, 9.231, 7.754], [6.01, 1.676, 10.995], [3.984, 4.733, 7.001], [10.569, 6.245, 6.754], [3.146, 9.275, 3.79], [3.672, 3.09, 2.985], [8.132, 6.78, 2.252], [8.382, 4.22, 10.863], [5.029, 6.493, 3.491]], "Mg": [[8.408, 0.697, 5.228], [0.789, 3.297, 5.678], [10.361, 1.812, 0.593]], "O": [[0.536, 6.039, 8.816], [8.17, 1.789, 10.286], [2.674, 0.68, 8.047], [4.728, 8.262, 5.059], [6.951, 7.117, 3.921], [1.912, 3.791, 3.758], [1.153, 9.629, 2.972], [10.371, 3.702, 4.351], [2.934, 4.627, 8.788], [1.131, 1.382, 5.67], [3.867, 2.902, 6.106], [0.704, 2.065, 10.097], [8.196, 4.858, 3.347], [3.514, 6.522, 10.809], [0.891, 1.871, 1.945], [8.137, 10.086, 6.397], [7.528, 9.578, 0.777], [4.109, 5.391, 4.972], [8.99, 6.095, 0.497], [2.29, 10.571, 10.888], [3.07, 7.312, 3.057], [8.865, 4.979, 6.072], [3.226, 0.892, 3.769], [9.798, 0.401, 3.878], [7.536, 1.666, 6.984], [7.996, 2.732, 4.7], [4.6, 9.904, 2.483], [6.458, 6.075, 9.58], [5.587, 2.664, 3.68], [6.055, 4.349, 7.085], [7.228, 10.396, 4.006], [10.97, 2.924, 7.627], [4.064, 6.863, 7.429], [5.373, 0.609, 5.763], [9.634, 7.772, 5.516], [6.542, 7.464, 6.864], [1.219, 5.097, 6.248], [10.186, 9.095, 9.861], [2.651, 9.885, 5.746], [0.59, 6.189, 3.077], [9.738, 0.398, 8.508], [5.353, 0.611, 9.352], [1.098, 4.548, 0.553], [7.54, 9.612, 8.873], [0.939, 7.579, 0.313], [6.082, 6.908, 1.489], [9.362, 3.231, 1.464], [10.056, 10.938, 0.9], [6.497, 3.77, 0.632], [1.302, 7.714, 5.712], [0.288, 9.874, 6.906], [9.342, 8.425, 2.631], [4.116, 2.178, 0.988], [9.128, 7.095, 8.159], [8.832, 4.329, 8.905], [4.751, 8.844, 10.255], [2.203, 8.674, 8.184], [6.911, 1.089, 1.855], [4.093, 4.995, 2.074], [4.973, 9.308, 7.58]], "Si": [[8.864, 4.146, 4.68], [1.64, 9.008, 6.674], [4.955, 7.958, 6.612]]}}, "structure_relaxed_by_dft": {"cubic_cell_side_angstrom": 10.978, "positions_angstrom": {"In": [[5.988, 2.713, 5.814], [8.683, 10.594, 10.263], [10.188, 7.04, 10.129], [10.916, 8.076, 3.922], [8.566, 10.456, 2.409], [5.14, 5.412, 0.237], [2.135, 6.224, 1.378], [3.238, 0.958, 5.98], [6.289, 8.023, 9.076], [1.011, 3.99, 9.285], [7.503, 5.576, 7.702], [7.401, 2.984, 2.534], [6.437, 10.921, 7.52], [5.634, 8.908, 1.068], [2.123, 5.835, 4.531], [5.449, 0.483, 3.5], [7.695, 8.528, 5.041], [0.655, 0.886, 7.829], [3.622, 10.226, 9.18], [0.843, 0.71, 3.691], [8.952, 2.358, 8.275], [0.653, 9.567, 0.587], [2.59, 6.745, 8.98], [0.202, 4.005, 2.419], [2.3, 1.592, 0.371], [9.458, 9.186, 7.695], [6.002, 1.695, 10.946], [3.95, 4.717, 6.972], [10.546, 6.186, 6.799], [3.126, 9.264, 3.769], [3.662, 3.103, 3.002], [8.089, 6.756, 2.281], [8.358, 4.247, 10.842], [4.999, 6.495, 3.482]], "Mg": [[8.403, 0.703, 5.225], [0.817, 3.297, 5.682], [10.336, 1.812, 0.576]], "O": [[0.545, 6.049, 8.819], [8.171, 1.788, 10.268], [2.675, 0.682, 8.036], [4.713, 8.24, 5.032], [6.928, 7.01, 3.987], [1.89, 3.792, 3.757], [1.127, 9.62, 2.969], [10.366, 3.675, 4.366], [2.951, 4.601, 8.796], [1.125, 1.376, 5.665], [3.84, 2.905, 6.038], [0.705, 2.047, 10.073], [8.209, 4.832, 3.334], [3.485, 6.557, 10.795], [0.886, 1.879, 1.93], [8.128, 10.054, 6.351], [7.568, 9.504, 0.76], [4.099, 5.358, 4.94], [8.966, 6.112, 0.532], [2.32, 10.556, 10.867], [3.042, 7.301, 3.042], [8.845, 4.948, 6.079], [3.213, 0.892, 3.74], [9.779, 0.419, 3.863], [7.535, 1.665, 6.964], [7.981, 2.71, 4.684], [4.593, 9.873, 2.467], [6.449, 6.044, 9.588], [5.586, 2.675, 3.658], [6.021, 4.309, 7.112], [7.194, 10.404, 3.988], [10.969, 2.942, 7.618], [4.064, 6.84, 7.394], [5.362, 0.614, 5.746], [9.667, 7.756, 5.613], [6.548, 7.446, 6.852], [1.255, 5.094, 6.274], [10.214, 9.097, 9.811], [2.667, 9.886, 5.727], [0.538, 6.176, 3.096], [9.72, 0.4, 8.462], [5.353, 0.636, 9.305], [1.067, 4.549, 0.536], [7.545, 9.602, 8.841], [0.85, 7.568, 0.416], [6.05, 6.895, 1.506], [9.342, 3.236, 1.449], [10.043, 10.915, 0.903], [6.478, 3.772, 0.624], [1.358, 7.71, 5.661], [0.305, 9.852, 6.882], [9.158, 8.437, 2.903], [4.127, 2.172, 0.989], [9.076, 7.063, 8.196], [8.839, 4.336, 8.889], [4.776, 8.833, 10.217], [2.224, 8.66, 8.16], [6.899, 1.071, 1.817], [4.043, 4.987, 2.049], [4.97, 9.298, 7.55]], "Si": [[8.854, 4.12, 4.678], [1.661, 8.995, 6.648], [4.967, 7.944, 6.587]]}}, "run_times": ["r²SCAN response to a field in our DFT code, 4 runs (100 to 101 atoms): 28 to 32 s each on one H100."]}